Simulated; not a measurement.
{"formula": "K2LiIrF6", "space_group": "Fm-3m", "property": "Bader charges", "method": {"name": "r²SCAN, with Bader's analysis of the density", "program": "our DFT code", "known_error": "In our tests on over 100 crystals, our DFT code's and VASP's mean charges of an element differed by 0.01 e in the median, and by about 0.3 e at most, in perchlorates, where our DFT code's match a calculation with all the electrons."}, "notes": ["A Bader charge is not an oxidation state: in a salt it's usually smaller, and in an alloy it also counts how the atoms share the space.", "Our own script averages the atoms' charges, and gives any maximum of the density on a bond between two like atoms of a non-metal or metalloid to those atoms.", "The values leave out spin–orbit coupling.", "The remaining notes are on the crystal's structure and ground state.", "In our tests on compounds of Rh, Ir, Pd, Pt or Au with oxygen or a halogen, the gap in r²SCAN was typically 30 to 50% narrower than HSE06's, which may itself be too wide.", "With spin–orbit coupling a gap in r²SCAN is usually too narrow, so it needn't be nearer the real one than the gap without."], "structure": {"cell": {"a": 8.062}, "sites": [["K", "8c", 0.25, 0.25, 0.25], ["Li", "4a", 0, 0, 0], ["Ir", "4b", 0.5, 0.5, 0.5], ["F", "24e", 0.2503, 0, 0]], "relaxed_in": "r²SCAN", "starting_structure": "a calculated one from the Materials Project"}, "values": {"mean_charges_e": {"K": 0.9, "Li": 0.93, "Ir": 1.69, "F": -0.74}, "mean_basin_volumes_Å3": {"K": 17.4, "Li": 2.9, "Ir": 13.3, "F": 13.3}}, "ground_state": {"method": "r²SCAN", "program": "our DFT code", "energy_above_hull_meV_per_atom": 0, "magnetic_order": "none"}, "run_times": {"this_property": ["Our DFT code, r²SCAN single point with Bader charges (10 atoms, 7×7×7 k-mesh): 8 s on 4 vCPUs (Intel Xeon)."]}}